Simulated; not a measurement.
{"series": "Exchange of Br in MBr3 with HF, in the gas", "what_changes": "the central atom, M", "about": "These values are gathered from the members' own records, and the series may have further members that aren't given here. A pair of members is compared in the methods that have both. The methods disagree on it if two put it in opposite orders, each by more than any stated margin, and it's otherwise too close to tell if one is within that margin. Signs are counted likewise. A percentage is null where the mean size is within the margin. Agreement between methods doesn't show that they're right.", "quantities": [{"quantity": "the reaction's enthalpy at 298 K, in kJ/mol", "methods_and_checks": ["Single points, in Gaussian bases, on PBE0-D3(BJ) structures, with shared vibrational and spin–orbit terms. CCSD(T) is in a triple-zeta basis, with MP2's correction to quadruple zeta. A member may never have been made. The check that follows covers only the members that are marked as within it. On 30 measured exchange enthalpies (nearly all the mean, per ligand, of replacing all of a centre's halides, methyls or hydrides with HF or water), ωB97M-V is off by a mean of 5 kJ/mol (11%), and passes the marks that were set beforehand."], "members": [{"member": "BBr3", "note": "It's within the check.", "ωB97M-V": -71.8, "PBE0-D3(BJ)": -62.0, "r²SCAN-D4": -71.3, "ωB97M(2)": -66.1, "CCSD(T)": -64.3}, {"member": "AlBr3", "note": "It's within the check.", "ωB97M-V": -24.4, "PBE0-D3(BJ)": -14.9, "r²SCAN-D4": -25.7, "ωB97M(2)": -21.5, "CCSD(T)": -25.1}, {"member": "GaBr3", "note": "It's within the check.", "ωB97M-V": 39.8, "PBE0-D3(BJ)": 47.7, "r²SCAN-D4": 37.3, "ωB97M(2)": 41.6, "CCSD(T)": 44.6}, {"member": "InBr3", "ωB97M-V": 70.5, "PBE0-D3(BJ)": 78.5, "r²SCAN-D4": 67.2, "ωB97M(2)": 73.3, "CCSD(T)": 77.1}, {"member": "SbBr3", "ωB97M-V": 22.2, "PBE0-D3(BJ)": 35.2, "r²SCAN-D4": 21.9, "ωB97M(2)": 25.3, "CCSD(T)": 31.2}], "agreement": {"margin": 4.0, "all methods": {"on_each_member's_sign": {"agree": 5, "disagree": 0}, "on_each_pair's_order": {"agree": 10, "disagree": 0}}, "PBE0-D3(BJ) against ωB97M-V": {"on_each_member's_sign": {"agree": 5, "disagree": 0}, "on_each_pair's_order": {"agree": 10, "disagree": 0}, "mean_difference": 9.64, "mean_absolute_difference_as_percent_of_the_mean_size": 21.1, "mean_absolute_difference_in_changes_between_members_as_percent_of_their_mean_size": 3.4}, "r²SCAN-D4 against ωB97M-V": {"on_each_member's_sign": {"agree": 5, "disagree": 0}, "on_each_pair's_order": {"agree": 10, "disagree": 0}, "mean_difference": -1.38, "mean_absolute_difference_as_percent_of_the_mean_size": 3.5, "mean_absolute_difference_in_changes_between_members_as_percent_of_their_mean_size": 2.8}, "ωB97M(2) against ωB97M-V": {"on_each_member's_sign": {"agree": 5, "disagree": 0}, "on_each_pair's_order": {"agree": 10, "disagree": 0}, "mean_difference": 3.26, "mean_absolute_difference_as_percent_of_the_mean_size": 7.1, "mean_absolute_difference_in_changes_between_members_as_percent_of_their_mean_size": 2.3}, "CCSD(T) against ωB97M-V": {"on_each_member's_sign": {"agree": 5, "disagree": 0}, "on_each_pair's_order": {"agree": 10, "disagree": 0}, "mean_difference": 5.44, "mean_absolute_difference_as_percent_of_the_mean_size": 12.5, "mean_absolute_difference_in_changes_between_members_as_percent_of_their_mean_size": 6.3}}}, {"quantity": "the saddle point's enthalpy over the separate reactants at 298 K, in kJ/mol", "methods_and_checks": ["Single points, in Gaussian bases, on PBE0-D3(BJ) structures, with shared vibrational and spin–orbit terms. CCSD(T) is in a triple-zeta basis, with MP2's correction to quadruple zeta. A member may never have been made. The check that follows covers only the members that are marked as within it. A check on 9 measured activation energies (of β-hydride elimination from alkyls of B, Al and Ga, and of the decay of SiH4, Si2H6 and GeH4) missed its marks, as only 5 gave a saddle in PBE0. With ωB97M-V added for such saddles, 9 of the same cases give one, and ωB97M-V is off by a mean of 10 kJ/mol (6.3%), and most on Si2H6, whose saddle lies under its products. Its changes between like molecules are 83% off, and too few are clear for a verdict. Any complex of the two reactants isn't calculated here. Where a Lewis acid meets a base such as NH3 or H2O, the barrier from their complex can be higher by 100 kJ/mol or more."], "members": [{"member": "BBr3", "ωB97M-V": 51.3, "PBE0-D3(BJ)": 48.5, "r²SCAN-D4": 40.0, "ωB97M(2)": 59.8, "CCSD(T)": 63.2}, {"member": "AlBr3", "note": "The saddle lies below the separate reactants, which first bind to each other. In enthalpy the saddle lies below the separate products, so parting those takes more than this barrier.", "ωB97M-V": -35.8, "PBE0-D3(BJ)": -38.8, "r²SCAN-D4": -51.6, "ωB97M(2)": -30.1, "CCSD(T)": -31.5}, {"member": "GaBr3", "note": "In enthalpy the saddle lies below the separate products, so parting those takes more than this barrier.", "ωB97M-V": 20.3, "PBE0-D3(BJ)": 19.4, "r²SCAN-D4": 4.8, "ωB97M(2)": 22.9, "CCSD(T)": 26.2}, {"member": "InBr3", "note": "PBE0-D3(BJ) gave no saddle here that could be followed down to both sides, so for this barrier the structures and vibrations of the saddle and the reactants are ωB97M-V's. In enthalpy the saddle lies below the separate products, so parting those takes more than this barrier. ", "ωB97M-V": 26.6, "PBE0-D3(BJ)": 29.6, "r²SCAN-D4": 13.6, "ωB97M(2)": 29.1, "CCSD(T)": 33.3}, {"member": "SbBr3", "ωB97M-V": 59.0, "PBE0-D3(BJ)": 55.4, "r²SCAN-D4": 41.1, "ωB97M(2)": 64.4, "CCSD(T)": 69.5}], "agreement": {"margin": 4.0, "all methods": {"on_each_member's_sign": {"agree": 5, "disagree": 0}, "on_each_pair's_order": {"agree": 9, "disagree": 0, "too_close_to_tell": 1}}, "PBE0-D3(BJ) against ωB97M-V": {"on_each_member's_sign": {"agree": 5, "disagree": 0}, "on_each_pair's_order": {"agree": 10, "disagree": 0}, "mean_difference": -1.46, "mean_absolute_difference_as_percent_of_the_mean_size": 6.9, "mean_absolute_difference_in_changes_between_members_as_percent_of_their_mean_size": 6.9}, "r²SCAN-D4 against ωB97M-V": {"on_each_member's_sign": {"agree": 5, "disagree": 0}, "on_each_pair's_order": {"agree": 9, "disagree": 0, "too_close_to_tell": 1}, "mean_difference": -14.7, "mean_absolute_difference_as_percent_of_the_mean_size": 38.1, "mean_absolute_difference_in_changes_between_members_as_percent_of_their_mean_size": 7.3}, "ωB97M(2) against ωB97M-V": {"on_each_member's_sign": {"agree": 5, "disagree": 0}, "on_each_pair's_order": {"agree": 10, "disagree": 0}, "mean_difference": 4.94, "mean_absolute_difference_as_percent_of_the_mean_size": 12.8, "mean_absolute_difference_in_changes_between_members_as_percent_of_their_mean_size": 6.8}, "CCSD(T) against ωB97M-V": {"on_each_member's_sign": {"agree": 5, "disagree": 0}, "on_each_pair's_order": {"agree": 10, "disagree": 0}, "mean_difference": 7.86, "mean_absolute_difference_as_percent_of_the_mean_size": 20.4, "mean_absolute_difference_in_changes_between_members_as_percent_of_their_mean_size": 9.0}}}]}